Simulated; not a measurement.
{"step": "SiI2* → SiI* + I*", "face": "tetragonal WSi₂(112)", "about": "Part of a network of reactions for the thermal atomic layer deposition of WSi2 on itself. The slab was cut from the crystal at rev-vdW-DF2's lattice (a = 3.226, c = 7.858 Å), and is 8.4 Å thick, with its lowest 57% of atoms held and Si outermost. In rev-vdW-DF2 it had the lowest surface energy of 19 endings of 9 low-index faces that aren't polar, each in its smallest cell, at chemical potentials midway between those of the film's equilibria with its two neighbouring solids. In rev-vdW-DF2's tests of this slab with Cl, CO and an adatom, a finer k-mesh than the energies' moved an energy of adsorption by up to 0.005 eV (0.3%), a wider cell (where the site was the same) by 0.04 eV (2.4%), and more held layers by 0.09 eV (5.5%), where the percentages are of those energies' mean size. Its outer atoms shift off their symmetric places, in patterns that lie within 0.02 eV a cell of one another. The film is taken to be this form of the crystal, though it may grow in another, or be amorphous.", "method": "Plane-wave PAW DFT in our DFT code. rev-vdW-DF2 made the structures and vibrations, from starts that learned potentials proposed, and r²SCAN+rVV10, optB88-vdW and RPBE are single points on those structures. optB88-vdW is close kin to rev-vdW-DF2, so their agreement shows little, and RPBE has no dispersion, so it binds large fragments too weakly. A star marks what is adsorbed. Each fragment is alone in its cell on a clean face, where a film that grows is crowded and rough. Energies are electronic, with no zero-point energy unless they say so. The slab is W24Si60, with its lowest 48 atoms held, in a cell of 1.24 nm² by 25 Å, with a dipole correction. Its k-mesh is 2×2 shifted for structures and 3×3 for energies, which are extrapolated from a Gaussian smearing of 0.2 eV. Each energy had a search for lower electronic states. rev-vdW-DF2's also tested for a magnet, and the other methods have spin only where it found one. Wavenumbers are with the slab held still, so by the reduced mass the stretch of a bond to one of its atoms is too low, by up to about half where that atom is much the lighter. Reactants and products are each at their lowest found, and apart, from runs that aren't among those timed here. Free molecules and solids were relaxed in rev-vdW-DF2 too, in cells and meshes of their own, and each method has one cutoff for them and the slab. Atoms count as bonded within 1.22 times the sum of their covalent radii plus 0.1 Å, and hollows of different stacking aren't told apart.", "search": "The learned potential PET-MAD began 18 scans and 40 guesses with the bonds half made, and refined the lowest, which it also tried at 24 other places. Another learned potential climbed from 32 copies of the lowest tops. DFT tried 3 of the lowest paths, and a lower one may exist. Moves between sites and conformers are taken to be faster than the step. One calculator jumped between all these structures, which is the likely cause of any warning on its trajectory's energy.", "known_errors": ["Against 15 barriers of small molecules on Ru, Rh, Ir and NiAl, derived from measurements (three are those of functionals that match molecular beams, one of them RPBE), the mean absolute error was 0.41 eV (46% of the mean size) in rev-vdW-DF2, 0.50 (55%) in r²SCAN+rVV10, 0.35 (39%) in optB88-vdW and 0.16 (18%) in RPBE. On average rev-vdW-DF2 put the 7 from the gas 0.56 eV (77%) too low, the 5 splittings on the surface 0.29 eV (31%) too low and the 3 recombinations 0.28 eV (22%) too high. In rev-vdW-DF2, 29 differences between them of over 0.2 eV (0.87 on average) were 58% off, and 86% had the right sign. So rev-vdW-DF2 missed our pass mark (0.2 eV and 25%, with differences under 50% off and 85% right in sign). RPBE met it. Trends between faces are barely tested. No measured case had a halogen, a precursor or a large ligand, or was on Mo or a silicide.", "A random 162 steps were searched again on PET-MAD alone, about three times as hard and from another seed. In rev-vdW-DF2 its top was over 0.1 eV lower (about 14% of a typical barrier) in 24, and that much higher in 11. Only 10 of the lower ones were converged saddles that lead to the products, and those were at most 0.5 eV lower.", "As a test of the program alone, VASP made r²SCAN+rVV10 single points on the same structures for 1099 steps of smaller fragments without spin. Its barriers differed from our DFT code's by a mean 0.004 eV (0.6% of their mean size), and by at most 0.03."], "outcome": "The top is a saddle that was converged on DFT's forces, with a negative curvature along its mode. DFT relaxations from its two sides gave the structures before and after it. Those could stop at 0.05 eV/Å, so either may be a shelf and no true minimum. The saddle's mode hardly changes the reacting Si–I distance, so it's mainly another motion, such as a turn, a slide or an approach to the slab.", "top_above_the_reactants_eV": {"rev-vdW-DF2": 0.05, "r²SCAN+rVV10": 0.1, "optB88-vdW": 0.07, "RPBE": 0.06, "range": "0.05 eV, of values near zero (0.05 eV without RPBE)"}, "top_above_the_free_molecule_eV": {"rev-vdW-DF2": -2.42, "r²SCAN+rVV10": -2.74, "optB88-vdW": -2.36, "RPBE": -1.46, "range": "1.28 eV, 57% of their mean size (0.38 eV without RPBE)", "signs": "agree"}, "reaction_energy_eV": {"rev-vdW-DF2": -0.32, "r²SCAN+rVV10": -0.39, "optB88-vdW": -0.32, "RPBE": -0.49, "range": "0.17 eV, 45% of their mean size (0.07 eV without RPBE)", "signs": "agree"}, "rates": {"about": "By transition-state theory, at kT/h over the highest in free energy of the top and the two sides, with no tunnelling, diffusion or count of equivalent paths. Where two fragments meet, a constant is per site, and is to be multiplied by both coverages. The adsorbate's atoms vibrate harmonically on a rigid slab, with imaginary modes and those under 50 cm⁻¹ raised to that, which understates the entropy of what is loosely bound.", "°C": [200, 300, 400], "forward": {"rev-vdW-DF2_zero_point_change_to_the_top_eV": -0.01, "rev-vdW-DF2_prefactor_over_the_top_at_300_°C_per_s": "1.6e+12", "log10_rate_constant_per_s": {"rev-vdW-DF2": [11.8, 11.9, 11.9], "r²SCAN+rVV10": [11.2, 11.4, 11.5], "optB88-vdW": [11.5, 11.6, 11.7], "RPBE": [11.6, 11.7, 11.8], "range": [0.6, 0.5, 0.4], "range_without_RPBE": [0.6, 0.5, 0.4]}}, "backward": {"rev-vdW-DF2_zero_point_change_to_the_top_eV": -0.01, "rev-vdW-DF2_prefactor_over_the_top_at_300_°C_per_s": "2.2e+12", "log10_rate_constant_per_s": {"rev-vdW-DF2": [8.5, 9.2, 9.6], "r²SCAN+rVV10": [7.2, 8.1, 8.8], "optB88-vdW": [8.2, 8.9, 9.4], "RPBE": [6.5, 7.5, 8.3], "range": [2.0, 1.7, 1.3], "range_without_RPBE": [1.3, 1.1, 0.8]}}, "from_the_gas": {"about": "Of an ideal gas that is trapped at every collision, and then either leaves or takes this step, on 15 sites a nm².", "collisions_per_site_and_s_at_10_Pa": [4800.0, 4400.0, 4000.0], "log10_chance_per_collision": {"rev-vdW-DF2": [0.0, 0.0, 0.0], "r²SCAN+rVV10": [0.0, 0.0, 0.0], "optB88-vdW": [0.0, 0.0, 0.0], "RPBE": [0.0, 0.0, 0.0], "range": [0.0, 0.0, 0.0], "range_without_RPBE": [0.0, 0.0, 0.0]}}}, "in_rev-vdW-DF2": {"apart": {"SiI2*": "Si to 1 Si and 1 W", "I*": "I to 1 Si", "SiI*": "Si to 2 Si and 1 W"}, "along_the_path": {"before": {"eV_against_the_top_on_the_structures_mesh": -0.04, "parting_Si2–I3_Å": 2.54, "bonded": "Si to 1 Si and 1 W"}, "top": {"eV_against_the_top_on_the_structures_mesh": 0.0, "parting_Si2–I3_Å": 2.63, "bonded": "Si to 2 Si and 1 W"}, "after": {"eV_against_the_top_on_the_structures_mesh": -0.39, "parting_Si2–I3_Å": 4.0, "bonded": "Si to 2 Si and 1 W; I to 1 Si"}}, "at_the_top": {"bonds_to_the_slab_Å": {"Si2–Si(s)": [2.35, 2.85], "Si2–W(s)": [2.53]}, "own_bonds_Å": {"I1–Si2": 2.52, "Si2–I3": 2.63}, "bader_charge_e": -0.25, "bader_charges_e": {"I1": -0.42, "Si2": 0.55, "I3": -0.38}, "work_function_eV": {"clean": 4.63, "with_it": 4.81}, "d_band_centre_of_the_bonded_atoms_when_clean_eV": -0.31, "largest_move_of_a_slab_atom_Å": 0.71, "wavenumbers_cm-1": "19i 23 37 63 67 104 247 273 377", "structure_Å": "I1 0.00 0.00 2.81; Si2 -1.31 1.54 1.29; I3 -3.56 1.69 2.64; W(s) -1.76 1.28 -1.18; Si(s) 0.62 0.47 -0.52; Si(s) -0.36 3.41 0.22"}}, "notes": ["No barrier was sought between the gas and its adsorbed state."], "doubts": ["Some of these results are doubtful; see the notes after them."], "notes_on_the_results": {"doubts": ["SiI2* has a pose 0.14 eV lower in rev-vdW-DF2 that counts as broken, though its I–Si distance is only 3.29 Å, so its energy depends on where a bond is taken to end."]}, "run_times": ["a search for a fragment's poses with the learned potential PET-MAD (87 atoms): 352 s on 16 vCPUs (AMD EPYC).", "a search for a step's saddles with the learned potential PET-MAD (87 atoms): 586 s on 16 vCPUs (AMD EPYC).", "rev-vdW-DF2 search for a saddle and its ends in our DFT code, with the learned potential PET-MAD choosing the steps (87 atoms): 1,818 s on 16 vCPUs (Intel Xeon).", "rev-vdW-DF2 relaxation of a slab in our DFT code (84 atoms): 26 s on 16 vCPUs (AMD EPYC).", "rev-vdW-DF2 single point on a slab in our DFT code, with a search for lower electronic states, 3 runs (84 to 87 atoms): 16 to 325 s each on 16 vCPUs (AMD EPYC).", "r²SCAN+rVV10 single point on a slab in our DFT code, with a search for lower electronic states, 2 runs (84 to 87 atoms): 82 to 89 s each on 16 vCPUs (AMD EPYC).", "optB88-vdW single point on a slab in our DFT code, with a search for lower electronic states, 2 runs (84 to 87 atoms): 29 to 43 s each on 16 vCPUs (AMD EPYC).", "RPBE single point on a slab in our DFT code, with a search for lower electronic states, 2 runs (84 to 87 atoms): 19 to 71 s each on 16 vCPUs (AMD EPYC, Intel Xeon).", "searches for saddles and their ends with a learned potential, and not DFT (87 atoms): 5 s on one shared H100.", "rev-vdW-DF2 force constants of an adsorbate by finite differences in our DFT code (87 atoms): 228 s on 16 vCPUs (AMD EPYC)."]}